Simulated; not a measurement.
{"formula": "Ni2CuAl", "space_group": "I4/mmm", "property": "Bader charges", "method": {"name": "r²SCAN, with Bader's analysis of the density", "program": "our DFT code", "known_error": "In our tests on over 100 crystals, our DFT code's and VASP's mean charges of an element differed by 0.01 e in the median, and by about 0.3 e at most, in perchlorates, where our DFT code's match a calculation with all the electrons."}, "notes": ["A Bader charge is not an oxidation state: in a salt it's usually smaller, and in an alloy it also counts how the atoms share the space.", "Our own script averages the atoms' charges, and gives any maximum of the density on a bond between two like atoms of a non-metal or metalloid to those atoms.", "Electrons between the atoms, as in an electride, count as an atom's unless the density has a maximum there."], "structure": {"cell": {"a": 3.734, "c": 6.455}, "sites": [["Ni", "4d", 0, 0.5, 0.25], ["Cu", "2a", 0, 0, 0], ["Al", "2b", 0, 0, 0.5]], "relaxed_in": "r²SCAN", "starting_structure": "a calculated one from the Alexandria database"}, "values": {"mean_charges_e": {"Ni": -0.83, "Cu": -0.24, "Al": 1.91}, "mean_basin_volumes_Å3": {"Ni": 13.8, "Cu": 11.7, "Al": 5.6}}, "ground_state": {"method": "r²SCAN", "program": "our DFT code", "energy_above_hull_meV_per_atom": 8, "magnetic_order": "none"}, "notes_on_the_results": {"notes": ["The remaining notes are on the crystal's structure and ground state.", "The crystal lies 8 meV per atom above another structure of this formula, one built by analogy with a form of Pt₂CuAl, in space group P4/mmm."]}, "run_times": {"this_property": ["Our DFT code, r²SCAN single point with Bader charges (4 atoms, 4,800 k-points): 24 s on 4 vCPUs (AMD EPYC)."]}}